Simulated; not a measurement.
{"material": "amorphous Sn₄₇Ga₄₅Zn₈ oxide", "nominal_atomic_percent": {"Ga": 16.7, "O": 62.89, "Sn": 17.44, "Zn": 2.97}, "how_its_cells_were_made": "The learned potential PET-MAD-S 1.6 cooled 6 melts of about 98 atoms (starting temperature 3200 to 3800 K) at 71 to 220 K/ps, with its pressure corrected to DFT's, to 45% of their starting temperature, and then to 300 K in a few ps. VASP, in r²SCAN+rVV10 without spin, then relaxed each glass's atoms and volume at 0 K. Springs kept the hot anions from pairing. So fast a quench leaves more disorder than a real glass has, and the composition may really crystallise or unmix.", "cell": "Number 5 of 6. One cell's values scatter about the glass's.", "atoms_in_the_cell": {"Ga": 18, "O": 64, "Sn": 17, "Zn": 3}, "structure": {"method": "A learned potential's quench, last relaxed in r²SCAN+rVV10 by our DFT code.", "cubic_cell_side_angstrom": 10.56, "positions_angstrom": {"Ga": [[3.15, 2.65, 8.3], [5.99, 7.68, 7.62], [1.49, 0.6, 6.3], [7.32, 2.46, 8.24], [0.81, 6.63, 5.94], [9.45, 5.46, 2.54], [7.18, 1.64, 3.53], [2.69, 2.32, 2.82], [6.27, 10.05, 5.18], [0.65, 3.69, 0.42], [9.03, 9.17, 7.13], [8.31, 2.73, 0.91], [0.96, 6.6, 0.23], [5.11, 2.01, 0.51], [7.08, 7.16, 1.25], [9.86, 0.92, 9.12], [5.54, 4.22, 2.49], [5.03, 2.64, 5.68]], "O": [[0.83, 10.51, 9.51], [2.81, 7.38, 8.86], [5.49, 8.08, 1.34], [10.27, 7.61, 7.3], [7.82, 7.75, 7.69], [5.71, 0.31, 0.76], [2.44, 7.5, 1.08], [2.69, 10.18, 7.6], [0.07, 7.89, 9.79], [3.42, 2.64, 4.54], [4.15, 3.09, 1.79], [2.92, 0.43, 2.37], [1.91, 4.97, 1.05], [4.35, 1.78, 7.23], [0.05, 5.3, 9.59], [3.37, 9.67, 10.2], [4.62, 7.16, 6.23], [0.51, 0.87, 4.59], [5.26, 9.55, 6.74], [4.3, 5.7, 3.2], [5.78, 1.19, 4.73], [6.7, 2.6, 1.94], [7.72, 3.49, 9.78], [7.75, 6.51, 10.15], [1.22, 3.36, 3.58], [10.21, 3.6, 5.81], [3.98, 4.45, 6.25], [0.13, 10.13, 7.06], [7.29, 10.35, 3.1], [9.59, 4.04, 1.26], [8.66, 10.03, 8.7], [0.54, 10.13, 1.63], [9.88, 9.08, 3.6], [2.0, 5.76, 4.61], [8.17, 6.89, 2.7], [5.16, 3.4, 9.88], [5.18, 8.96, 4.15], [2.67, 10.42, 5.03], [9.09, 2.07, 7.84], [7.94, 9.27, 5.58], [8.21, 2.18, 4.97], [4.58, 5.94, 10.51], [3.51, 1.49, 9.77], [1.3, 5.12, 6.97], [8.86, 4.98, 7.55], [6.33, 0.94, 8.79], [9.9, 6.41, 4.88], [8.64, 0.98, 0.16], [2.44, 8.21, 3.68], [6.63, 3.37, 6.79], [9.14, 1.62, 2.51], [8.06, 8.92, 0.83], [5.95, 3.92, 4.32], [0.28, 6.54, 2.08], [1.69, 2.39, 6.97], [1.96, 8.0, 6.37], [6.62, 5.22, 1.4], [1.58, 2.26, 1.2], [7.14, 6.16, 5.26], [0.36, 2.63, 9.48], [2.7, 4.24, 8.94], [5.61, 8.83, 9.18], [5.66, 5.91, 8.15], [8.82, 4.24, 3.71]], "Sn": [[1.38, 9.92, 3.47], [4.46, 0.04, 8.42], [4.06, 7.83, 10.48], [5.15, 5.65, 5.06], [9.22, 6.63, 8.76], [10.51, 3.76, 7.87], [7.16, 10.1, 10.03], [1.33, 8.77, 8.29], [2.3, 6.37, 2.75], [6.33, 5.04, 9.87], [2.06, 0.44, 0.44], [3.59, 8.72, 5.43], [10.01, 2.51, 4.09], [8.55, 7.72, 4.45], [2.07, 3.9, 5.43], [9.09, 10.18, 2.04], [8.12, 4.29, 5.65]], "Zn": [[5.45, 9.74, 2.37], [3.54, 5.72, 7.97], [3.5, 4.35, 0.15]]}}, "density": {"method": "The volume that VASP's r²SCAN+rVV10 gave after the learned potential's quench.", "known_error": "It was 4% from the measured density (root mean square) in 45 oxide glasses and dense films.", "g_per_cm3": 6.34}, "thermal_conductivity": {"method": "Calculated by the harmonic theory of Allen and Feldman, in r²SCAN+rVV10 without spin, by our plane-wave PAW DFT code. That relaxed the cell's atoms again at its volume, to 0.003 eV/Å, and found its force constants by perturbation theory, at 500 eV and Γ. They were interpolated to 4×4×4 wavevectors, with the long-ranged forces of the Born charges. A mode's diffusivity sums its couplings to the others by the heat flux, and we gave that sum's delta function a Gaussian's standard deviation of 1.1 meV, which is four spacings of the lower half of the modes. The modes have Bose–Einstein statistics, and the structure is frozen at every temperature. Anharmonicity, the long free paths of sound waves, any electrons' heat and a film's interfaces are left out.", "known_error": "It usually reads low, and it failed its check on films. For about 55 bulk oxide glasses at room temperature, it gave a median 0.8 of the measured value, and 0.65 to 1.1 for eight in ten. About a quarter of those were measured as diffusivities, which we multiplied by our own heat capacities. For 19 oxide and nitride films the median was 0.8 too, but that range was 0.5 to 1.6, and it predicted the changes between one laboratory's films no better than assuming none. In–Zn and In–Ga–Zn oxides read 0.45 to 0.75, and no oxide of Hf or Zr could be checked. Other temperatures are nearly unchecked, and the cold values can be much lower still, as Si₃N₄'s was at 100 K.", "cautions": ["Some of these results are doubtful; see the notes after them."], "at_300_k_w_per_m_k": 0.945, "along_x_y_and_z_at_300_k_w_per_m_k": [0.917, 0.936, 0.981], "by_temperature_w_per_m_k": {"100 K": 0.482, "150 K": 0.665, "200 K": 0.793, "250 K": 0.882, "300 K": 0.945, "400 K": 1.02, "500 K": 1.06, "600 K": 1.09}, "notes_on_the_results": {"cautions": ["In this cell, the Bragg reflections are near or over our limit for a glass, so there may be some crystalline order."]}}, "dielectric_response": {"method": "Perturbation theory in r²SCAN+rVV10 by our DFT code, on a shifted 2×2×2 mesh, with the ions' part from the harmonic modes at Γ. One soft mode can dominate that part in a cell.", "known_error": "These weren't themselves checked against measurements. In 356 oxide cells both constants were a median 2% above those of a method in VASP, whose static constant erred by about 25% against measured oxides. That one was 1.6 to 1.8 times too high for five of nine films with much La or Zr, and only 0.4 to 0.6 of the four highest measured constants, those of Nb₂O₅, SrTa₂O₆, LaLuO₃ and a bismuth borate.", "electronic_dielectric_constant": 4.21, "static_dielectric_constant": 16.3, "mean_born_charges_e": {"Ga": 3.12, "O": -2.09, "Sn": 4.14, "Zn": 2.26}}, "notes_on_the_results": {"remarks": ["1 of the 6 melts showed Bragg peaks at first, and ended amorphous only when cooled again, faster."]}, "run_times": ["r²SCAN+rVV10 relaxation, perturbation theory with a field and Allen–Feldman sums in our DFT code (102 atoms): 834 s on 16 vCPUs (AMD EPYC)."]}